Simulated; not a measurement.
{"title": "CH₃Cl breaking its C–Cl bond, on bare β-Si₃N₄(10-10)", "sort": "an etchant's dissociation", "process": "chemical etching, by neutral molecules or atoms in a vacuum, with no ions, light or solvent", "equation": "the surface + CH₃Cl(g) → CH₃ (on 1 N) + Cl (on 1 Si), with the surface's N44–Si80 parted", "notation": "A star marks an atom that is bound to the rest of the solid, a dot a dangling bond, and (g) one molecule or atom in the gas.", "surface": "bare β-Si₃N₄(10-10).", "molecules": ["CH₃Cl, chloromethane"], "series": [{"series": "A molecule breaks one of its bonds on a bare surface (the surface: bare β-Si₃N₄(10-10))", "what_changes": "the etchant", "here": "CH₃Cl"}, {"series": "A molecule breaks one of its bonds on a bare surface (the etchant: CH₃Cl)", "what_changes": "the surface and its site", "here": "bare β-Si₃N₄(10-10)"}], "method": {"slab": "The slab was cut from the bulk crystal, with six planes of Si. Its lowest layers are held at the bulk's places, and their cut bonds are capped with H. Its top was annealed with the learned potential PET-MAD-S 1.6, and r²SCAN+rVV10 then chose among several forms. For this record DFT relaxed all but the 48 held atoms of the slab's 96 (Si₃₆N₄₈H₁₂), in a periodic cell of 11.56 by 11.56 Å at 98° (1.32 nm²) that is 22.5 Å high. The cell's sides and the held atoms' places were set beforehand, with our DFT code, another plane-wave PAW code.", "dft": "Plane-wave PAW DFT in VASP 6.6.1, with a cutoff of 500 eV, the Γ point alone, Gaussian smearing of 0.01 eV and a dipole correction. Each gas is one molecule in a box, at the same cutoff. The PAW datasets are VASP's C_GW_new, Cl_h, H_GW, N_GW_new and Si, whose projectors are applied in real space on slabs. Structures were converged on r²SCAN+rVV10's own forces, to 0.03 eV/Å unless a doubt says otherwise, by our optimiser, in which a learned potential only chooses the next point. Each energy is then a single point from a fresh start, with its total moment held at a whole number. Where a closed shell on a slab had orbitals that polarise easily, or a narrow gap, a start with opposed moments was tried too, and a triplet if that won, if the gap was narrow or, in r²SCAN+rVV10, if one atom had filled and empty levels close together. A molecule with a small gap was tried at other total moments. Other methods began from r²SCAN+rVV10's moments, and on a slab kept an open shell's total. The lowest state is given, and that search can miss a lower one. The values in HSE06-D3(BJ), rev-vdW-DF2 and RPBE are such single points on r²SCAN+rVV10's structures, and not those methods' own minima or saddles. RPBE has no dispersion term, so can put a state that dispersion binds, as it does a large adsorbed molecule, far too high. Short launches in RPBE start each run, seed its spins, and print the charges of r²SCAN+rVV10's orbitals, which they then hold still. Their energies and forces, of which VASP can warn, aren't used. HSE06's exact exchange is on VASP's coarser grid (PRECFOCK = Fast), which by an estimate puts about 1% of such cases off by 0.02 to 0.05 eV, or over 10% of a small value.", "search": "Paths were searched with the potential PET-MAD (PET-MAD-S 1.6, learned from r²SCAN without spin), with D3(BJ) added. From 4 choices of reacting atoms it relaxed 99 poses with the bonds half made, tried to climb from 5 of them to saddles, and drove the bonds from 10 other starts, and found 12 paths, repeats included. 5 of the lowest paths were then tried in DFT. The record gives one that runs downhill from the gas if there is one, and otherwise the lowest, preferring those without side reactions. Each saddle has a negative curvature in DFT, and was followed down on both sides. A lower path, or another reaction altogether, may exist. Any barrier between the gas and the path's start wasn't searched for in DFT. Beside those counts, a second search from 25 new starts, with another learned potential, offered DFT two further paths. The path that is given came from it. The lowest product was sought from poses of the whole gas, and then by 207 relaxations in another learned potential, with the fragments set down at random sites or as in like cases' products. DFT relaxed 3 of the forms that those searches gave. The times that are listed leave out those searches' runs on the potentials.", "zero_point_terms": "They are harmonic, from the vibrations of 12 atoms at and around the reacting bonds, with all the others held. DFT's are from central differences of 0.03 Å, which soften the turning of an X–H, so that a free H₂'s or HF's reads up to about 200i cm⁻¹. "}, "known_errors": ["This sort of step hasn't been checked against measurements. Where 17 saddles from the same search were set against experiments, mostly for small molecules on silicon and metals, r²SCAN+rVV10's energy from the gas was off by 0.38 eV on average (70% of their mean size), and too low in 16. These checks, and any counts of repeated searches, are from calculations in our DFT code, another code. The quickest 26 of 28 steps that were searched afresh in both codes had the same sort of outcome, though in one a search found only a part of the path. Their r²SCAN+rVV10 barriers and other energies differed by a mean 0.018 eV (under 2%), and by at most 0.05 eV but for two reaction energies (0.13 and 0.28 eV), whose searches probably found different products. The other 2 weren't compared.", "In a random 44 steps with a whole barrier, a harder search from another seed moved that by a mean 0.04 eV (3%), and lowered no highest saddle by over 0.05 eV, but in two it found only a barrier 0.3 or 0.5 eV (5 or 48%) higher. Of eight with a partial or stray path, it lowered one by 1.05 eV (75% of those barriers' mean). Of 11 with no barrier, it gave a saddle in one. ", "Energies are electronic ones, extrapolated to no smearing, with no zero-point, thermal or entropy terms and no spin–orbit coupling. They hold for this slab and coverage, and the slab's size wasn't varied for this case.", "The usual search tries only some starts, at nearby pairs of sites, so for a dissociation it can miss a much easier route, such as an attack from another side or by a farther atom."], "doubts": ["Some of these results are doubtful; see the notes after them."], "reacting_bonds": {"mechanism_searched": "One C–Cl bond parts. The halves were drawn towards open atoms of the surface, but are free to end anywhere, or to part further.", "site_and_mechanism": "with Cl drawn to Si and C to N", "bonds_to_break": ["Cl101–C97"], "pairs_that_the_search_drew_together": ["Si79–Cl101", "N73–C97"]}, "outcome": "One saddle was found on the path. The lowest product found with no other bond of the gas parted is CH₃ (on 1 Si) + Cl (on 1 Si), with the surface's N44–Si80 and N45–Si81 and N47–Si83 parted, which leaves two unpaired electrons on the surface.", "values": [{"quantity": "barrier", "definition": "The energy of the saddle less that of the path's start.", "eV": {"r²SCAN+rVV10": 0.55, "HSE06-D3(BJ)": 0.69, "rev-vdW-DF2": 0.5, "RPBE": 0.66}, "agreement": "The slab's 3 methods with dispersion span 0.19 eV, or 35% of r²SCAN+rVV10's value.", "zero_point_term_to_add_eV": {"r²SCAN+rVV10": -0.04}}, {"quantity": "saddle's energy from the gas", "definition": "The energy of the saddle less that of the reactants apart. It's negative where the saddle lies below the gas's level.", "eV": {"r²SCAN+rVV10": -0.68, "HSE06-D3(BJ)": -0.57, "rev-vdW-DF2": -0.66, "RPBE": 0.11}, "agreement": "The slab's 3 methods with dispersion agree on the sign, and span 0.11 eV, or 16% of r²SCAN+rVV10's value. RPBE, without dispersion, has the opposite sign to r²SCAN+rVV10.", "zero_point_term_to_add_eV": {"r²SCAN+rVV10": 0.01}}, {"quantity": "reverse barrier", "definition": "The energy of the saddle less that of the path's end.", "eV": {"r²SCAN+rVV10": 3.59, "HSE06-D3(BJ)": 3.74, "rev-vdW-DF2": 3.38, "RPBE": 3.45}, "agreement": "The slab's 3 methods with dispersion span 0.36 eV, or 10% of r²SCAN+rVV10's value.", "zero_point_term_to_add_eV": {"r²SCAN+rVV10": -0.08}}, {"quantity": "adsorption energy", "definition": "The energy of the path's start less that of the reactants apart. It's negative where the gas binds, before it reacts. Only places near the reacting sites were searched.", "eV": {"r²SCAN+rVV10": -1.23, "HSE06-D3(BJ)": -1.26, "rev-vdW-DF2": -1.17, "RPBE": -0.55}, "agreement": "The slab's 3 methods with dispersion agree on the sign, and span 0.09 eV, or 7% of r²SCAN+rVV10's value. RPBE, without dispersion, has the same sign as r²SCAN+rVV10.", "zero_point_term_to_add_eV": {"r²SCAN+rVV10": 0.05}}, {"quantity": "reaction energy", "definition": "The energy of the path's end less that of the reactants apart. It's negative where the step releases energy. The product is the minimum in which this path ends, and may not be the lowest.", "eV": {"r²SCAN+rVV10": -4.27, "HSE06-D3(BJ)": -4.31, "rev-vdW-DF2": -4.05, "RPBE": -3.34}, "agreement": "The slab's 3 methods with dispersion agree on the sign, and span 0.26 eV, or 6% of r²SCAN+rVV10's value. RPBE, without dispersion, has the same sign as r²SCAN+rVV10.", "zero_point_term_to_add_eV": {"r²SCAN+rVV10": 0.09}}, {"quantity": "reaction energy to the lowest product found", "definition": "The energy of the same bond's splitting, to the lowest product of a separate search over sites and conformers, which a learned potential proposed and DFT relaxed. No path to that product was calculated. This case's series take this value. In it C97 is bonded to H98, H99, H100 and Si84; Cl101 is bonded to Si80. The lowest product also has N44–Si80 parted, which its energy includes.", "eV": {"r²SCAN+rVV10": -4.93, "HSE06-D3(BJ)": -4.38, "rev-vdW-DF2": -4.61, "RPBE": -4.31}, "agreement": "The slab's 3 methods with dispersion agree on the sign, and span 0.55 eV, or 11% of r²SCAN+rVV10's value. RPBE, without dispersion, has the same sign as r²SCAN+rVV10."}], "rate_constants": {"about": "log₁₀ of rates in s⁻¹ over one saddle at one site, by harmonic transition-state theory. Each takes its method's energies, and r²SCAN+rVV10's quantum vibrations of the atoms that the zero-point terms cover, with those under 50 cm⁻¹ raised to that. The spread is that of the methods with dispersion. It isn't the whole error, since tunnelling, other paths, anharmonic motion and the other atoms' entropy are left out. None is given where a barrier is too low for the theory, or from a molecule that the method binds by under 3kT. They haven't been checked against measurements, and aren't rates of growth or etching.", "tables": [{"of": "From the gas over the saddle. It's for a free site and an ideal gas at 1 Torr, and holds while adsorbed molecules mostly desorb again. None is given where they would mostly fill the site.", "rates": [{"celsius": 600, "log10_per_second": {"r²SCAN+rVV10": null, "HSE06-D3(BJ)": 4.4, "rev-vdW-DF2": null, "RPBE": 0.5}}]}, {"of": "From the path's start over the saddle. The molecule can desorb instead, so this doesn't rank gases by how readily they react.", "rates": [{"celsius": 25, "log10_per_second": {"r²SCAN+rVV10": 3.2, "HSE06-D3(BJ)": 0.8, "rev-vdW-DF2": 4.1, "RPBE": 1.3}, "spread_in_decades": 3.3}, {"celsius": 250, "log10_per_second": {"r²SCAN+rVV10": 7.0, "HSE06-D3(BJ)": 5.6, "rev-vdW-DF2": 7.5, "RPBE": 5.9}, "spread_in_decades": 1.9}, {"celsius": 600, "log10_per_second": {"r²SCAN+rVV10": 9.0, "HSE06-D3(BJ)": 8.2, "rev-vdW-DF2": 9.3, "RPBE": 8.4}, "spread_in_decades": 1.1}]}, {"of": "Backwards from the path's end over the saddle. ", "rates": [{"celsius": 25, "log10_per_second": {"r²SCAN+rVV10": -47.3, "HSE06-D3(BJ)": -50.0, "rev-vdW-DF2": -43.8, "RPBE": -44.9}, "spread_in_decades": 6.2}, {"celsius": 250, "log10_per_second": {"r²SCAN+rVV10": -21.7, "HSE06-D3(BJ)": -23.2, "rev-vdW-DF2": -19.7, "RPBE": -20.3}, "spread_in_decades": 3.5}, {"celsius": 600, "log10_per_second": {"r²SCAN+rVV10": -7.9, "HSE06-D3(BJ)": -8.8, "rev-vdW-DF2": -6.8, "RPBE": -7.1}, "spread_in_decades": 2.0}]}]}, "states": {"about": "All of these are r²SCAN+rVV10's, unless a key names another method. An atom's number is its place in the cell, and a bonded neighbour is any atom within about 1.3 times the sum of the covalent radii, which at a saddle can be a mere contact. Energies count from the surface before the step, with any arriving gas far away. An imaginary wavenumber is from DFT's curvature along a direction that the optimiser's model gave, so its size is roughly a lower limit. Stiff vibrations are the harmonic ones above 1300 cm⁻¹, of the atoms around the reacting bonds alone. A slab's gap and edges are those of the whole thin slab at its k-points, surface states and underside included, so they aren't the material's own. Where a molecule has no bound empty level, its LUMO is a state of its box. The dipole is the whole cell's, and is positive where its positive end is on top. Bader's charges are from VASP's smooth valence density, in basins that critic2 found, and in tests lay up to 0.23 e from those of our DFT code (about 6% of Si's, and 10% of H's). ", "in_order": [{"state": "the surface before the step", "is": "a minimum", "bonded_neighbours_Å": {"N73": "Si49 1.61, Si55 1.62", "Si79": "N65 1.63, N69 1.65, N67 1.65"}, "bader_charges_e": {"N73": -2.18, "Si79": 2.99}, "gap_eV": {"r²SCAN+rVV10": 1.86, "HSE06-D3(BJ)": 2.73}, "band_edges_from_the_vacuum_eV": {"r²SCAN+rVV10": {"highest_filled": -5.13, "lowest_empty": -3.27}, "HSE06-D3(BJ)": {"highest_filled": -5.69, "lowest_empty": -2.96}}, "dipole_e_Å": -0.93}, {"state": "the arriving gas", "is": "a molecule of CH₃Cl", "lengths_Å": {"Cl101–C97": 1.78}, "stiff_vibrations_per_cm": [1367, 1470, 1471, 3061, 3165, 3166], "bonded_neighbours_Å": {"C97": "H98 1.09, H99 1.09, H100 1.09, Cl101 1.78", "Cl101": "C97 1.78"}, "bader_charges_e": {"C97": 0.17, "Cl101": -0.28}, "homo_lumo_gap_eV": {"r²SCAN+rVV10": 7.01, "HSE06-D3(BJ)": 7.53}}, {"state": "the path's start", "is": "a minimum", "energy_eV": -1.23, "lengths_Å": {"Cl101–C97": 1.84, "Si79–Cl101": 2.3, "N73–C97": 3.42}, "stiff_vibrations_per_cm": [1363, 1441, 1454, 3034, 3155, 3198], "bonded_neighbours_Å": {"N73": "Si49 1.62, Si55 1.62", "Si79": "N65 1.65, N69 1.68, N67 1.68, Cl101 2.30", "C97": "H100 1.09, H98 1.09, H99 1.09, Cl101 1.84", "Cl101": "C97 1.84, Si79 2.30"}, "bader_charges_e": {"N73": -2.19, "Si79": 3.04, "C97": 0.01, "Cl101": -0.38, "sum over the atoms from the gas": 0.06}, "gap_eV": {"r²SCAN+rVV10": 1.86, "HSE06-D3(BJ)": 2.74}, "dipole_e_Å": -0.2}, {"state": "the saddle", "is": "a saddle", "energy_eV": -0.68, "lengths_Å": {"Cl101–C97": 2.32, "Si79–Cl101": 2.17, "N73–C97": 2.48}, "imaginary_wavenumber_per_cm": 399, "stiff_vibrations_per_cm": [1386, 1459, 3035, 3207, 3365], "bonded_neighbours_Å": {"N73": "Si55 1.64, Si49 1.65", "Si79": "N65 1.67, N69 1.69, N67 1.70, Cl101 2.17", "C97": "H98 1.07, H99 1.09, H100 1.09", "Cl101": "Si79 2.17"}, "bader_charges_e": {"N73": -2.09, "Si79": 3.06, "C97": -0.09, "Cl101": -0.58, "sum over the atoms from the gas": -0.1}, "gap_eV": {"r²SCAN+rVV10": 0.73, "HSE06-D3(BJ)": 1.65}, "dipole_e_Å": -0.4}, {"state": "the path's end", "is": "a minimum", "energy_eV": -4.27, "lengths_Å": {"Cl101–C97": 4.14, "Si79–Cl101": 2.04, "N73–C97": 1.47}, "stiff_vibrations_per_cm": [1434, 1482, 1490, 3011, 3078, 3111], "bonded_neighbours_Å": {"N73": "C97 1.47, Si55 1.68, Si49 1.70", "Si79": "N65 1.69, N69 1.71, N67 1.75, Cl101 2.04", "C97": "H98 1.09, H99 1.09, H100 1.09, N73 1.47", "Cl101": "Si79 2.04"}, "bader_charges_e": {"N73": -1.95, "Si79": 3.07, "C97": 0.34, "Cl101": -0.76, "sum over the atoms from the gas": -0.32}, "gap_eV": {"r²SCAN+rVV10": 2.02, "HSE06-D3(BJ)": 2.9}, "dipole_e_Å": -0.73, "other_bonds_since_the_reactants": "N44–Si80 parted"}]}, "structures": {"about": "Positions in Å of the reacting groups and the atoms that hold them, with the vacuum along +z. The minima and saddles are r²SCAN+rVV10's. The slab is periodic in its plane, so two bonded atoms may be printed a cell apart.", "the path's start": "Si49 3.98 10.16 11.38; Si55 5.80 12.19 11.66; N65 0.34 8.12 12.07; N67 3.00 9.00 12.32; N69 0.87 10.86 12.31; N73 4.85 11.09 12.38; Si79 1.38 9.29 12.59; C97 2.66 10.74 14.99; H98 3.59 10.34 14.58; H99 2.28 11.56 14.38; H100 2.71 10.97 16.05; Cl101 1.43 9.38 14.89", "the saddle": "Si49 3.96 10.14 11.34; Si55 5.80 12.20 11.66; N65 0.34 8.12 12.11; N67 2.98 8.98 12.25; N69 0.86 10.85 12.30; N73 4.83 11.08 12.38; Si79 1.37 9.28 12.71; C97 3.50 10.69 14.44; H98 3.98 9.79 14.11; H99 2.97 11.37 13.78; H100 3.79 11.09 15.41; Cl101 1.61 9.43 14.87", "the path's end": "Si49 3.94 10.06 11.30; Si55 5.83 12.23 11.62; N65 0.35 8.13 12.03; N67 3.00 8.98 12.35; N69 0.86 10.83 12.33; N73 4.85 11.07 12.33; Si79 1.34 9.26 12.81; C97 4.80 10.96 13.80; H98 4.94 9.93 14.12; H99 3.86 11.37 14.18; H100 5.62 11.54 14.24; Cl101 1.27 9.07 14.84"}, "notes_on_the_results": {"doubts": ["This is the cleaved face, on which half of the threefold Si atoms have sunk towards a fourth N. It has states in the gap.", "By the path's end, N44–Si80 parted too. The search didn't ask for that, and the energies include it."]}, "run_times": ["search for the step's paths with the learned potential PET-MAD and D3(BJ) (101 atoms): 3,064 s on 16 vCPUs (AMD EPYC).", "starts for a second search with the learned potential PET-MAD and D3(BJ) (101 atoms): 277 s on 8 vCPUs (AMD EPYC).", "searches for saddles and their ends with a learned potential, and not DFT (101 atoms): 232 s on one shared H100.", "single points on a second search's paths with the learned potential PET-MAD and D3(BJ) (101 atoms): 78 s on 4 vCPUs (Intel Xeon).", "r²SCAN+rVV10 relaxation in VASP, with the learned potential PET-MAD choosing the steps, 7 runs (96 to 101 atoms): 138 to 1,617 s each on 32 vCPUs (AMD EPYC, Intel Xeon).", "r²SCAN+rVV10 single point in VASP, after a rough start in RPBE, 10 runs (96 to 101 atoms): 148 to 1,692 s each on 32 vCPUs (AMD EPYC, Intel Xeon).", "r²SCAN+rVV10 relaxation of a molecule in VASP, with the learned potential PET-MAD choosing the steps (5 atoms): 103 s on 8 vCPUs (AMD EPYC).", "r²SCAN+rVV10 single point of a molecule in VASP, after a rough start in RPBE (5 atoms): 135 s on 8 vCPUs (AMD EPYC).", "r²SCAN+rVV10 search for saddles and their ends in VASP, with the learned potential PET-MAD choosing the steps (101 atoms): 3,779 s on 32 vCPUs (AMD EPYC).", "rev-vdW-DF2 single point in VASP, after a rough start in RPBE, 5 runs (96 to 101 atoms): 174 to 442 s each on 16 vCPUs (AMD EPYC, Intel Xeon).", "RPBE single point in VASP, after a rough start in RPBE, 5 runs (96 to 101 atoms): 97 to 265 s each on 16 vCPUs (AMD EPYC, Intel Xeon).", "HSE06-D3(BJ) single point in VASP, after a rough start in RPBE, 5 runs (96 to 101 atoms): 237 to 988 s each on 32 vCPUs (AMD EPYC, Intel Xeon).", "rev-vdW-DF2 single point of a molecule in VASP, after a rough start in RPBE (5 atoms): 41 s on 8 vCPUs (AMD EPYC).", "RPBE single point of a molecule in VASP, after a rough start in RPBE (5 atoms): 19 s on 8 vCPUs (AMD EPYC).", "HSE06-D3(BJ) single point of a molecule in VASP, after a rough start in RPBE (5 atoms): 31 s on 8 vCPUs (AMD EPYC).", "r²SCAN+rVV10 force constants by finite differences in VASP, 4 runs (96 to 101 atoms): 2,047 to 3,725 s each on 32 vCPUs (AMD EPYC).", "r²SCAN+rVV10 force constants by finite differences in VASP (5 atoms): 600 s on 8 vCPUs (AMD EPYC)."]}